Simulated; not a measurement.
{"series": "Core levels after adsorption of CHF3 on hydroxylated HfO₂", "what_changes": "its form and face", "about": "These values are gathered from the members' own records, and the series may have further members that aren't given here. A pair of members is compared in the methods that have both. The methods disagree on it if two put it in opposite orders, each by more than any stated margin, and it's otherwise too close to tell if one is within that margin. Signs are counted likewise. A percentage is null where the mean size is within the margin. Agreement between methods doesn't show that they're right.", "quantities": [{"quantity": "F 1s binding energy from the clean face's vacuum level, in eV", "methods_and_checks": ["Plane-wave PAW DFT in VASP 6.6.1, as the difference of total energies with and without a core hole, corrected on a surface for the hole's periodic images. Each functional takes the same structure, which r²SCAN+rVV10 in our DFT code relaxed, mostly from a learned potential's proposal. Each element's binding energies are tied to one measured line, so the functionals' agreement on their size shows little, and it's their changes between members that test them. The runs have a frozen core, and on our test molecules r²SCAN's 2p shifts of Al, Si, P and S were on average 6 to 7% larger than all-electron PySCF's, by up to 0.6 eV, and some metals' were off by as large a share or more. A small shift whose initial- and final-state parts nearly cancel can be off by a larger one. A member with unlike atoms of an element gives the sort that its note names. Unless the quantity names an element, that atom can be of another element from one member to the next, as the one that binds comes first. Outside metals each face has its own zero, its vacuum level, so a change of binding energy between faces includes that of their potentials, and spectra wouldn't show it as it stands. Members can differ in their site and coverage, and their own records have the known errors."], "members": [{"member": "hydroxylated monoclinic HfO₂(-111), with 2.3 terminal OH and 2.3 bridging OH per nm²", "note": "1s of F in CHF3, bonded to C, and to Hf of the surface; its sort is unchecked against measurements", "r²SCAN": 693.37, "HSE06": 693.37, "PBEsol": 693.26}, {"member": "amorphous HfO₂ with 6.7 OH per nm²", "note": "1s of F in CHF3, bonded to C, and to Hf of the surface; its sort is unchecked against measurements", "r²SCAN": 693.14, "HSE06": 693.15, "PBEsol": 693.0}], "agreement": {"margin": 0.1, "all methods": {"on_each_member's_sign": {"agree": 2, "disagree": 0}, "on_each_pair's_order": {"agree": 1, "disagree": 0}}, "HSE06 against r²SCAN": {"on_each_member's_sign": {"agree": 2, "disagree": 0}, "on_each_pair's_order": {"agree": 1, "disagree": 0}, "mean_difference": 0.005, "mean_absolute_difference_as_percent_of_the_mean_size": 0.0, "mean_absolute_difference_in_changes_between_members_as_percent_of_their_mean_size": 4.3}, "PBEsol against r²SCAN": {"on_each_member's_sign": {"agree": 2, "disagree": 0}, "on_each_pair's_order": {"agree": 1, "disagree": 0}, "mean_difference": -0.125, "mean_absolute_difference_as_percent_of_the_mean_size": 0.0, "mean_absolute_difference_in_changes_between_members_as_percent_of_their_mean_size": 13.0}}}, {"quantity": "shift from free CHF3's F bonded to C, in eV", "methods_and_checks": ["Plane-wave PAW DFT in VASP 6.6.1, as the difference of total energies with and without a core hole, corrected on a surface for the hole's periodic images. Each functional takes the same structure, which r²SCAN+rVV10 in our DFT code relaxed, mostly from a learned potential's proposal. Each element's binding energies are tied to one measured line, so the functionals' agreement on their size shows little, and it's their changes between members that test them. The runs have a frozen core, and on our test molecules r²SCAN's 2p shifts of Al, Si, P and S were on average 6 to 7% larger than all-electron PySCF's, by up to 0.6 eV, and some metals' were off by as large a share or more. A small shift whose initial- and final-state parts nearly cancel can be off by a larger one. A member with unlike atoms of an element gives the sort that its note names. Unless the quantity names an element, that atom can be of another element from one member to the next, as the one that binds comes first. Outside metals each face has its own zero, its vacuum level, so a change of binding energy between faces includes that of their potentials, and spectra wouldn't show it as it stands. Members can differ in their site and coverage, and their own records have the known errors."], "members": [{"member": "hydroxylated monoclinic HfO₂(-111), with 2.3 terminal OH and 2.3 bridging OH per nm²", "note": "1s of F in CHF3, bonded to C, and to Hf of the surface; counted from free CHF3's F bonded to C; its sort is unchecked against measurements", "r²SCAN": -1.19, "HSE06": -1.2, "PBEsol": -1.29}, {"member": "amorphous HfO₂ with 6.7 OH per nm²", "note": "1s of F in CHF3, bonded to C, and to Hf of the surface; counted from free CHF3's F bonded to C; its sort is unchecked against measurements", "r²SCAN": -1.42, "HSE06": -1.42, "PBEsol": -1.56}], "agreement": {"margin": 0.1, "all methods": {"on_each_member's_sign": {"agree": 2, "disagree": 0}, "on_each_pair's_order": {"agree": 1, "disagree": 0}}, "HSE06 against r²SCAN": {"on_each_member's_sign": {"agree": 2, "disagree": 0}, "on_each_pair's_order": {"agree": 1, "disagree": 0}, "mean_difference": -0.005, "mean_absolute_difference_as_percent_of_the_mean_size": 0.4, "mean_absolute_difference_in_changes_between_members_as_percent_of_their_mean_size": 4.3}, "PBEsol against r²SCAN": {"on_each_member's_sign": {"agree": 2, "disagree": 0}, "on_each_pair's_order": {"agree": 1, "disagree": 0}, "mean_difference": -0.12, "mean_absolute_difference_as_percent_of_the_mean_size": 9.2, "mean_absolute_difference_in_changes_between_members_as_percent_of_their_mean_size": 17.4}}}, {"quantity": "C 1s binding energy from the clean face's vacuum level, in eV", "methods_and_checks": ["Plane-wave PAW DFT in VASP 6.6.1, as the difference of total energies with and without a core hole, corrected on a surface for the hole's periodic images. Each functional takes the same structure, which r²SCAN+rVV10 in our DFT code relaxed, mostly from a learned potential's proposal. Each element's binding energies are tied to one measured line, so the functionals' agreement on their size shows little, and it's their changes between members that test them. The runs have a frozen core, and on our test molecules r²SCAN's 2p shifts of Al, Si, P and S were on average 6 to 7% larger than all-electron PySCF's, by up to 0.6 eV, and some metals' were off by as large a share or more. A small shift whose initial- and final-state parts nearly cancel can be off by a larger one. A member with unlike atoms of an element gives the sort that its note names. Unless the quantity names an element, that atom can be of another element from one member to the next, as the one that binds comes first. Outside metals each face has its own zero, its vacuum level, so a change of binding energy between faces includes that of their potentials, and spectra wouldn't show it as it stands. Members can differ in their site and coverage, and their own records have the known errors."], "members": [{"member": "hydroxylated monoclinic HfO₂(-111), with 2.3 terminal OH and 2.3 bridging OH per nm²", "note": "1s of C in CHF3, bonded to H and 3 F; its own record has a doubt; its sort is unchecked against measurements. Its energy was slow to settle, probably as electrons drifted into a level that the hole pulls down, so every functional's value may include some or all of that transfer.", "r²SCAN": 297.68, "HSE06": 297.9, "PBEsol": 297.37}, {"member": "amorphous HfO₂ with 6.7 OH per nm²", "note": "1s of C in CHF3, bonded to H and 3 F; its sort is unchecked against measurements", "r²SCAN": 297.33, "HSE06": 297.55, "PBEsol": 296.98}], "agreement": {"margin": 0.1, "all methods": {"on_each_member's_sign": {"agree": 2, "disagree": 0}, "on_each_pair's_order": {"agree": 1, "disagree": 0}}, "HSE06 against r²SCAN": {"on_each_member's_sign": {"agree": 2, "disagree": 0}, "on_each_pair's_order": {"agree": 1, "disagree": 0}, "mean_difference": 0.22, "mean_absolute_difference_as_percent_of_the_mean_size": 0.1, "mean_absolute_difference_in_changes_between_members_as_percent_of_their_mean_size": 0.0}, "PBEsol against r²SCAN": {"on_each_member's_sign": {"agree": 2, "disagree": 0}, "on_each_pair's_order": {"agree": 1, "disagree": 0}, "mean_difference": -0.33, "mean_absolute_difference_as_percent_of_the_mean_size": 0.1, "mean_absolute_difference_in_changes_between_members_as_percent_of_their_mean_size": 11.4}}}, {"quantity": "shift from free CHF3's C bonded to H and 3 F, in eV", "methods_and_checks": ["Plane-wave PAW DFT in VASP 6.6.1, as the difference of total energies with and without a core hole, corrected on a surface for the hole's periodic images. Each functional takes the same structure, which r²SCAN+rVV10 in our DFT code relaxed, mostly from a learned potential's proposal. Each element's binding energies are tied to one measured line, so the functionals' agreement on their size shows little, and it's their changes between members that test them. The runs have a frozen core, and on our test molecules r²SCAN's 2p shifts of Al, Si, P and S were on average 6 to 7% larger than all-electron PySCF's, by up to 0.6 eV, and some metals' were off by as large a share or more. A small shift whose initial- and final-state parts nearly cancel can be off by a larger one. A member with unlike atoms of an element gives the sort that its note names. Unless the quantity names an element, that atom can be of another element from one member to the next, as the one that binds comes first. Outside metals each face has its own zero, its vacuum level, so a change of binding energy between faces includes that of their potentials, and spectra wouldn't show it as it stands. Members can differ in their site and coverage, and their own records have the known errors."], "members": [{"member": "hydroxylated monoclinic HfO₂(-111), with 2.3 terminal OH and 2.3 bridging OH per nm²", "note": "1s of C in CHF3, bonded to H and 3 F; counted from free CHF3's C bonded to H and 3 F; its own record has a doubt; its sort is unchecked against measurements. Its energy was slow to settle, probably as electrons drifted into a level that the hole pulls down, so every functional's value may include some or all of that transfer.", "r²SCAN": -1.4, "HSE06": -1.35, "PBEsol": -1.49}, {"member": "amorphous HfO₂ with 6.7 OH per nm²", "note": "1s of C in CHF3, bonded to H and 3 F; counted from free CHF3's C bonded to H and 3 F; its sort is unchecked against measurements", "r²SCAN": -1.74, "HSE06": -1.7, "PBEsol": -1.87}], "agreement": {"margin": 0.1, "all methods": {"on_each_member's_sign": {"agree": 2, "disagree": 0}, "on_each_pair's_order": {"agree": 1, "disagree": 0}}, "HSE06 against r²SCAN": {"on_each_member's_sign": {"agree": 2, "disagree": 0}, "on_each_pair's_order": {"agree": 1, "disagree": 0}, "mean_difference": 0.045, "mean_absolute_difference_as_percent_of_the_mean_size": 2.9, "mean_absolute_difference_in_changes_between_members_as_percent_of_their_mean_size": 2.9}, "PBEsol against r²SCAN": {"on_each_member's_sign": {"agree": 2, "disagree": 0}, "on_each_pair's_order": {"agree": 1, "disagree": 0}, "mean_difference": -0.11, "mean_absolute_difference_as_percent_of_the_mean_size": 7.0, "mean_absolute_difference_in_changes_between_members_as_percent_of_their_mean_size": 11.8}}}, {"quantity": "shift from the substrate's own line, of a surface atom that the species has changed, in eV", "methods_and_checks": ["Plane-wave PAW DFT in VASP 6.6.1, as the difference of total energies with and without a core hole, corrected on a surface for the hole's periodic images. Each functional takes the same structure, which r²SCAN+rVV10 in our DFT code relaxed, mostly from a learned potential's proposal. Each element's binding energies are tied to one measured line, so the functionals' agreement on their size shows little, and it's their changes between members that test them. The runs have a frozen core, and on our test molecules r²SCAN's 2p shifts of Al, Si, P and S were on average 6 to 7% larger than all-electron PySCF's, by up to 0.6 eV, and some metals' were off by as large a share or more. A small shift whose initial- and final-state parts nearly cancel can be off by a larger one. A member with unlike atoms of an element gives the sort that its note names. Unless the quantity names an element, that atom can be of another element from one member to the next, as the one that binds comes first. Outside metals each face has its own zero, its vacuum level, so a change of binding energy between faces includes that of their potentials, and spectra wouldn't show it as it stands. Members can differ in their site and coverage, and their own records have the known errors."], "members": [{"member": "hydroxylated monoclinic HfO₂(-111), with 2.3 terminal OH and 2.3 bridging OH per nm²", "note": "4f7/2 of surface Hf bonded to 6 O, and to F of the species; its sort is unchecked against measurements", "r²SCAN": 0.24, "HSE06": 0.27, "PBEsol": 0.24}, {"member": "amorphous HfO₂ with 6.7 OH per nm²", "note": "4f7/2 of surface Hf bonded to 6 O, and to F of the species; its sort is unchecked against measurements", "r²SCAN": 0.3, "HSE06": 0.33, "PBEsol": 0.29}], "agreement": {"margin": 0.1, "all methods": {"on_each_member's_sign": {"agree": 2, "disagree": 0}, "on_each_pair's_order": {"agree": 0, "disagree": 0, "too_close_to_tell": 1}}, "HSE06 against r²SCAN": {"on_each_member's_sign": {"agree": 2, "disagree": 0}, "on_each_pair's_order": {"agree": 0, "disagree": 0, "too_close_to_tell": 1}, "mean_difference": 0.03, "mean_absolute_difference_as_percent_of_the_mean_size": 11.1, "mean_absolute_difference_in_changes_between_members_as_percent_of_their_mean_size": null}, "PBEsol against r²SCAN": {"on_each_member's_sign": {"agree": 2, "disagree": 0}, "on_each_pair's_order": {"agree": 0, "disagree": 0, "too_close_to_tell": 1}, "mean_difference": -0.005, "mean_absolute_difference_as_percent_of_the_mean_size": 1.9, "mean_absolute_difference_in_changes_between_members_as_percent_of_their_mean_size": null}}}]}